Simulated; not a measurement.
{"title": "Selective deposition: binding and first reactions of SiMe₂(nBu)(NMe₂) [butyl(dimethylamino)dimethylsilane] on bare W(110)", "notation": "A star marks what is bound to the surface. Me is methyl, nBu is butyl and NMe₂ is dimethylamido.", "series": [{"series": "Selective deposition: SiMe₂(nBu)(NMe₂) [butyl(dimethylamino)dimethylsilane] on each surface", "what_changes": "the surface"}, {"series": "Selective deposition: each inhibitor on bare W(110)", "what_changes": "the inhibitor"}], "method": {"slab": "The slab was cut from the bulk crystal, with 4 atomic layers. The lowest 2 are held at the bulk's places. For this record DFT relaxed all but the 32 held atoms of the slab's 64 (W₆₄), in a periodic cell of 10.95 by 10.95 Å at 109° (1.13 nm²) that is 30 Å high.", "dft": "Plane-wave PAW DFT, with a cutoff of 510 eV (around which the plane waves fade out), a 3×3 mesh of k-points centred on Γ, Gaussian smearing of 0.2 eV and a dipole correction. Each gas is one molecule in a box, at the same cutoff. Structures were converged on r²SCAN+rVV10's own forces, to 0.03 eV/Å unless a doubt says otherwise, by our optimiser, in which a learned potential only chooses the next point. Each energy is then a single point with a search for lower electronic states, magnetic ones included. The values in optB88-vdW, rev-vdW-DF2 and RPBE are such single points on r²SCAN+rVV10's structures, and not those methods' own minima or saddles. RPBE has no dispersion term, so can put a state that dispersion binds, as it does a large adsorbed molecule, far too high.", "search_for_poses": "Poses of the whole molecule were proposed by the learned potential PET-MAD-S 1.6.0 and another learned potential, from 240 starts and by brief heating. DFT relaxed 6 of the lowest. The bound state is the lowest that stayed whole, of those and of the reactions' own starts, and a lower one may exist.", "search_for_reactions": "The sorts of reaction were chosen by rule, from the molecule's groups and the face's sites. Each was searched with the potential PET-MAD (PET-MAD-S 1.6, learned from r²SCAN without spin), with D3(BJ) added, from many docked starts at a few sites of each kind and from the lowest poses, by climbing from half-made bonds and by driving them. DFT followed the likeliest paths of the likeliest sorts, going by their tops and by how firmly their products are held. A product is its own path's, and a lower one may lie at another site. A saddle has a negative curvature in DFT, and was followed down on both sides. No barrier was searched for between the gas, the bound state and a path's own start. A lower path, or another reaction altogether, may exist.", "warnings": "The optimiser's points go through the program's interface for dynamics, which can warn of a trajectory's energy whenever the search jumps to an unrelated structure. A real change of electronic state at a given structure shows against its single point, and is then listed as a doubt.", "states": "All of these are r²SCAN+rVV10's, unless a key names another method. An atom's number is its place in the cell, and a bonded neighbour is any atom within about 1.3 times the sum of the covalent radii, which at a saddle can be a mere contact. Energies count from the surface before the step, with any arriving gas far away. An imaginary wavenumber is from DFT's curvature along a direction that the optimiser's model gave, so its size is a lower limit. Where a molecule has no bound empty level, its LUMO is a state of its box. A d band's centre is taken from 10 eV below the Fermi level to 5 eV above. The dipole is the whole cell's, and is positive where its positive end is on top. Lists of vibrations hold the other atoms still, and so can give a smaller imaginary one. Positions are those of the molecule and the atoms that hold it, with the vacuum along +z."}, "known_errors": ["This method's transition states missed our check against measurements: r²SCAN+rVV10 put 18 of 19, mostly of small molecules on silicon and metals, lower against the gas than experiments do, and was off by 0.38 eV on average (76% of their mean size, or 3.7 decades in a rate at 250 °C), and rev-vdW-DF2 by 0.30 eV (59%). A second check judged r²SCAN+rVV10's mean errors by pass marks that we fixed beforehand. Its measurements are mostly of small molecules, and its desorptions mostly of weakly bound ones, near 200 K. The 55 free-energy barriers to desorption from metals were 22% off, mostly too high, which passes, but is no better than guessing one value for all (rev-vdW-DF2 was 30% off, mostly too low, and misses). Without Au and Ag r²SCAN+rVV10's error is 32%, which would miss. The 31 on bare oxides and graphite were 18% off, which passes (rev-vdW-DF2 was 29% off, and misses). The 20 prefactors of desorption were 1.5 decades off, mostly too high, which only just passes, but is no better than guessing one value for all. The 16 free-energy barriers to a first reaction on metals were 26% off, mostly too low, which misses (rev-vdW-DF2 was 26% off, mostly too low, and misses). The 14 free-energy barriers to a layer's decomposition on metals were 51% off, mostly too high, which misses, and is no better than guessing one value for all (rev-vdW-DF2 was 50% off, and misses). The worst was four times too high, in a perfect layer that left its fragments no free site, and 3 more layers gave no value. The 10 chances that a precursor reacts at a collision were 4.2 decades off, too high in 8, which misses, and is no better than guessing one value for all (rev-vdW-DF2 was 4.0 decades off, too high in 8, and misses). About half of those references are our estimates from the dose that saturates a face, whereas the calculation is for its best site. The 12 chances that H₂ or CH₄ reacts at a collision with a metal were 1.6 decades off, too high in 12, which passes (rev-vdW-DF2 was 1.0 decades off, too high in 10, and passes). The 43 full layers' densities were 27% off, which misses. On metals the outcome was right for 42 of 43 molecules that react on heating, and 18 of 27 that leave whole, which misses. Another 5 of its slowest cases hadn't ended. No rate was checked for a precursor of Mo, Ru or Hf, on a native oxide, or for any precursor on a layer.", "In r²SCAN+rVV10, 39 bound states moved by 0.02 eV on average (1% of the binding), and by 0.2 eV at most. The tops of 34 fastest reactions moved by 0.11 eV (11% of the barrier): four were lower by 0.1 to 0.5 eV, and three were higher, the worst by 0.8 and 1.2 eV. Once a slower reaction's top fell by 0.5 eV, which made it the fastest. Both searches share their potentials and their rules for sites, so they can miss the same path.", "Outside the rates, energies are electronic ones, extrapolated to no smearing, with no zero-point, thermal or entropy terms and no spin–orbit coupling. They hold for this slab and coverage, and the slab's size wasn't varied for this case.", "The face is one ideal slab, without steps, defects or impurities other than any that its description names, and it carries one such molecule in each cell.", "These are calculated steps on ideal slabs, and no forecast of whether or where a film grows, even where the methods agree. A rule that we built on such steps called 22 of 50 published cases of selective deposition rightly (44%), where always saying “no selectivity” gets 25."], "doubts": ["Some of these results are doubtful; see the notes after them."], "binding": {"value": {"quantity": "adsorption energy, which is negative where it binds. With its sign turned it's the barrier to desorption, if none lies in the way of adsorption", "eV": {"r²SCAN+rVV10": -1.73, "optB88-vdW": -1.49, "rev-vdW-DF2": -1.41, "RPBE": 0.74}, "agreement": "The slab's 3 methods with dispersion agree on the sign, and span 0.32 eV, or 18% of r²SCAN+rVV10's value. RPBE, without dispersion, has the opposite sign to r²SCAN+rVV10."}, "relaxed_poses_above_the_lowest_in_r²SCAN+rVV10_eV": "0.00, 0.00, 0.00, 0.07, 0.07, 0.15. These are the relaxations' own energies, before any search for a lower magnetic state.", "held_by": "1 bond between its N and the face's W", "shortest_distances_Å": {"its N to the face's W": 2.41}, "its_most_stretched_bond": "Si–N, by 6%", "states": {"the surface alone": {"bonded_neighbours_Å": {"W49": "10 W at 2.68 to 3.16", "W53": "10 W at 2.68 to 3.16"}, "bader_charges_e": {"W49": -0.06, "W53": -0.06}, "work_function_eV": 4.99, "d_band_centres_from_the_fermi_level_eV": {"W49": -0.2, "W53": -0.2}, "dipole_e_Å": 0.06}, "the free molecule": {"bonded_neighbours_Å": {"Si65": "N88 1.73, C70 1.87, C77 1.88, C66 1.88", "H72": "C70 1.09", "N88": "C89 1.45, C87 1.45, Si65 1.73"}, "bader_charges_e": {"Si65": 3.01, "H72": 0.0, "N88": -1.51}, "homo_lumo_gap_eV": {"r²SCAN+rVV10": 4.76}}, "the bound molecule": {"bonded_neighbours_Å": {"W49": "N88 2.41, 10 W at 2.74 to 3.20", "W53": "10 W at 2.68 to 3.19", "Si65": "N88 1.83, C70 1.86, C77 1.87, C66 1.88", "H72": "C70 1.11", "N88": "C89 1.48, C87 1.48, Si65 1.83, W49 2.41"}, "bader_charges_e": {"W49": 0.2, "W53": -0.01, "Si65": 2.97, "H72": -0.03, "N88": -1.44, "sum over the atoms from the gas": -0.13}, "work_function_eV": 3.45, "dipole_e_Å": 1.03}}, "vibrations": {"method": "r²SCAN+rVV10, harmonic, with imaginary wavenumbers written as negative", "moving_atoms": "C8H21NSi", "zero_point_energy_less_the_reactants_eV": -0.03, "wavenumbers_per_cm": [3111, 3103, 3096, 3094, 3093, 3090, 3057, 3021, 3018, 3015, 3000, 2993, 2991, 2990, 2985, 2929, 2905, 2866, 2821, 2819, 2792, 1502, 1488, 1485, 1479, 1465, 1459, 1455, 1452, 1446, 1441, 1429, 1412, 1403, 1391, 1387, 1384, 1367, 1321, 1309, 1275, 1274, 1255, 1223, 1205, 1177, 1144, 1112, 1084, 1074, 1062, 1014, 1011, 989, 900, 893, 858, 832, 799, 762, 746, 744, 709, 681, 655, 627, 590, 468, 418, 383, 365, 351, 328, 300, 283, 269, 258, 247, 238, 219, 208, 177, 166, 155, 138, 125, 99, 91, 87, 65, 50, 42, 31]}, "positions_Å": "W49 3.65 5.16 12.77; W53 6.39 5.18 12.65; Si65 4.72 4.58 16.14; C66 4.40 4.98 17.95; H67 5.12 4.40 18.53; H68 4.58 6.03 18.18; H69 3.41 4.71 18.30; C70 6.37 5.33 15.75; H71 6.36 6.41 15.62; H72 6.90 4.87 14.89; H73 7.05 5.11 16.59; C74 7.43 0.01 16.64; C75 6.04 0.58 16.38; C76 6.06 2.10 16.30; C77 4.69 2.72 15.99; H78 7.86 0.42 17.56; H79 8.11 0.26 15.82; H80 7.40 -1.08 16.73; H81 5.34 0.26 17.15; H82 5.65 0.19 15.43; H83 6.78 2.41 15.53; H84 6.45 2.50 17.25; H85 4.35 2.35 15.00; H86 3.94 2.32 16.68; C87 2.09 4.73 15.58; N88 3.37 5.35 15.16; C89 3.29 6.78 15.54; H90 2.08 3.66 15.35; H91 1.25 5.22 15.05; H92 1.91 4.88 16.65; H93 4.23 7.29 15.35; H94 3.02 6.89 16.60; H95 2.47 7.27 14.98"}, "reactions": [{"sort": "scission of one of its C–H bonds", "equation": "SiMe₂(nBu)(NMe₂) → C₈H₂₀NSi* + H*, by C–H scission", "reacting_bonds": {"where_the_path's_search_began": "at a C bonded to three H and one Si, over one W atom", "bonds_to_break": ["C70–H72"], "pairs_that_the_search_drew_together": ["H72–W53", "C70–W53"]}, "outcome": "One saddle was found on the path. The product has a lower form, which a learned potential found and DFT relaxed, and the way to it wasn't calculated. The reaction energy is that form's.", "doubts": ["Some of these results are doubtful; see the notes after them."], "values": [{"quantity": "barrier, from the bound molecule to the highest saddle", "eV": {"r²SCAN+rVV10": 0.29, "optB88-vdW": 0.41, "rev-vdW-DF2": 0.31, "RPBE": 0.52}, "agreement": "The slab's 3 methods with dispersion span 0.12 eV, or 41% of r²SCAN+rVV10's value."}, {"quantity": "energy of the highest saddle, from the reactants apart", "eV": {"r²SCAN+rVV10": -1.43, "optB88-vdW": -1.08, "rev-vdW-DF2": -1.09, "RPBE": 1.27}, "agreement": "The slab's 3 methods with dispersion agree on the sign, and span 0.35 eV, or 24% of r²SCAN+rVV10's value. RPBE, without dispersion, has the opposite sign to r²SCAN+rVV10."}, {"quantity": "reaction energy with all the products on the surface, from the reactants apart", "eV": {"r²SCAN+rVV10": -2.93, "optB88-vdW": -2.37, "rev-vdW-DF2": -2.44, "RPBE": -0.14}, "agreement": "The slab's 3 methods with dispersion agree on the sign, and span 0.56 eV, or 19% of r²SCAN+rVV10's value. RPBE, without dispersion, has the same sign as r²SCAN+rVV10."}], "states": [{"state": "the path's start", "is": "a minimum", "energy_eV": -1.73, "lengths_Å": {"C70–H72": 1.11, "H72–W53": 2.3, "C70–W53": 3.09}, "bonded_neighbours_Å": {"W53": "10 W at 2.68 to 3.19", "C70": "H71 1.09, H73 1.10, H72 1.11, Si65 1.86", "H72": "C70 1.11"}, "bader_charges_e": {"W53": -0.01, "C70": -0.79, "H72": -0.03, "sum over the atoms from the gas": -0.13}, "work_function_eV": 3.44, "dipole_e_Å": 1.03, "other_bonds_since_the_reactants": "W49–N88 formed"}, {"state": "the saddle", "is": "a saddle", "energy_eV": -1.43, "lengths_Å": {"C70–H72": 1.39, "H72–W53": 1.84, "C70–W53": 2.44}, "imaginary_wavenumber_per_cm": 951, "bonded_neighbours_Å": {"W53": "H72 1.84, C70 2.44, 10 W at 2.74 to 3.20", "C70": "H71 1.09, H73 1.10, H72 1.39, Si65 1.86, W53 2.44", "H72": "C70 1.39, W53 1.84"}, "bader_charges_e": {"W53": 0.22, "C70": -1.01, "H72": -0.1, "sum over the atoms from the gas": -0.44}, "work_function_eV": 3.48, "dipole_e_Å": 1.0, "other_bonds_since_the_reactants": "W49–N88 formed"}, {"state": "the path's end", "is": "a minimum", "energy_eV": -2.41, "lengths_Å": {"C70–H72": 2.4, "H72–W53": 2.09, "C70–W53": 2.22}, "bonded_neighbours_Å": {"W53": "H72 2.09, C70 2.22, 10 W at 2.74 to 3.24", "C70": "H71 1.10, H73 1.10, Si65 1.82, W53 2.22", "H72": "W57 1.87, W58 1.93, W53 2.09"}, "bader_charges_e": {"W53": 0.44, "C70": -1.19, "H72": -0.48, "sum over the atoms from the gas": -1.02}, "work_function_eV": 3.63, "dipole_e_Å": 0.91, "other_bonds_since_the_reactants": "W49–N88, W57–H72 and W58–H72 formed"}, {"state": "the settled product", "bonded_neighbours_Å": {"W53": "H71 2.01, C70 2.43, 10 W at 2.67 to 3.15", "C70": "H73 1.13, H71 1.17, Si65 1.89, W56 2.33, W52 2.33, W53 2.43", "H72": "W58 1.91, W62 2.04, W57 2.05"}, "bader_charges_e": {"W53": 0.11, "C70": -1.29, "H72": -0.51}, "work_function_eV": 3.56, "dipole_e_Å": 0.95}], "vibrations_at_its_top": {"method": "r²SCAN+rVV10, harmonic, with imaginary wavenumbers written as negative", "moving_atoms": "C8H21NSiW", "zero_point_energy_less_the_reactants_eV": -0.16, "wavenumbers_per_cm": [3103, 3096, 3096, 3088, 3081, 3057, 3047, 3017, 3015, 3005, 3000, 2996, 2989, 2982, 2978, 2935, 2894, 2871, 2856, 2757, 1710, 1497, 1484, 1480, 1476, 1461, 1456, 1451, 1448, 1437, 1433, 1422, 1409, 1395, 1391, 1374, 1363, 1318, 1302, 1271, 1267, 1226, 1202, 1173, 1154, 1114, 1100, 1084, 1077, 1062, 1049, 1015, 1012, 987, 901, 893, 853, 812, 776, 748, 720, 699, 679, 663, 629, 600, 503, 478, 419, 380, 366, 356, 336, 317, 299, 273, 266, 248, 241, 228, 199, 190, 168, 159, 150, 143, 129, 126, 124, 111, 89, 79, 66, 52, 35, -957]}, "positions_Å": {"the saddle": "W49 3.64 5.16 12.77; W53 6.39 5.20 12.75; Si65 5.03 4.56 15.80; C66 5.01 5.00 17.64; H67 5.82 4.44 18.13; H68 5.20 6.05 17.83; H69 4.08 4.72 18.15; C70 6.62 5.30 15.18; H71 6.70 6.32 15.57; H72 7.54 5.50 14.16; H73 7.37 4.71 15.71; C74 7.62 -0.04 16.55; C75 6.25 0.56 16.28; C76 6.30 2.06 16.10; C77 4.95 2.69 15.78; H78 8.09 0.42 17.42; H79 8.29 0.12 15.69; H80 7.57 -1.11 16.73; H81 5.56 0.32 17.10; H82 5.81 0.10 15.38; H83 7.01 2.29 15.28; H84 6.74 2.52 16.99; H85 4.54 2.21 14.87; H86 4.22 2.39 16.55; C87 2.33 4.65 15.65; N88 3.53 5.32 15.10; C89 3.47 6.74 15.55; H90 2.30 4.74 16.74; H91 2.31 3.60 15.37; H92 1.43 5.14 15.25; H93 3.29 6.79 16.63; H94 2.61 7.24 15.06; H95 4.39 7.27 15.30", "the settled product": "W49 3.60 5.18 12.81; W52 4.58 2.60 12.66; W53 6.37 5.18 12.63; W56 7.33 2.55 12.67; W57 9.14 5.15 12.65; W58 8.19 7.75 12.64; W62 10.96 7.74 12.66; Si65 4.63 3.63 15.66; C66 5.57 4.05 17.23; H67 6.15 3.17 17.52; H68 6.27 4.88 17.10; H69 4.90 4.29 18.06; C70 5.97 3.47 14.32; H71 6.35 4.55 14.54; H72 9.48 6.85 13.74; H73 6.80 2.87 14.80; C74 4.38 -1.64 16.68; C75 3.55 -0.37 16.51; C76 4.42 0.86 16.28; C77 3.59 2.14 16.10; H78 5.05 -1.57 17.53; H79 4.98 -1.81 15.78; H80 3.74 -2.51 16.82; H81 2.91 -0.21 17.39; H82 2.87 -0.49 15.65; H83 5.03 0.69 15.37; H84 5.13 0.98 17.10; H85 2.81 1.95 15.35; H86 3.07 2.37 17.04; C87 2.27 4.94 15.75; N88 3.64 5.09 15.18; C89 4.18 6.34 15.78; H90 2.30 4.90 16.85; H91 1.78 4.05 15.36; H92 1.67 5.82 15.46; H93 4.13 6.30 16.88; H94 3.59 7.19 15.43; H95 5.21 6.50 15.46"}, "notes_on_the_results": {"doubts": ["In the saddle the molecule comes within 2.5 Å of its periodic image, so the values are those of a crowded layer."]}}, {"sort": "scission of its Si–NMe₂ bond", "equation": "SiMe₂(nBu)(NMe₂) → SiMe₂(nBu)* + NMe₂*", "reacting_bonds": {"where_the_path's_search_began": "with only the ligand brought to a W atom bonded to ten W", "bonds_to_break": ["Si65–N88"], "pairs_that_the_search_drew_together": ["N88–W50"]}, "outcome": "One saddle was found on the path.", "doubts": ["Some of these results are doubtful; see the notes after them."], "values": [{"quantity": "barrier, from the bound molecule to the highest saddle", "eV": {"r²SCAN+rVV10": 0.54, "optB88-vdW": 0.83, "rev-vdW-DF2": 0.62, "RPBE": 0.99}, "agreement": "The slab's 3 methods with dispersion span 0.29 eV, or 54% of r²SCAN+rVV10's value."}, {"quantity": "energy of the highest saddle, from the reactants apart", "eV": {"r²SCAN+rVV10": -1.18, "optB88-vdW": -0.66, "rev-vdW-DF2": -0.79, "RPBE": 1.73}, "agreement": "The slab's 3 methods with dispersion agree on the sign, and span 0.52 eV, or 44% of r²SCAN+rVV10's value. RPBE, without dispersion, has the opposite sign to r²SCAN+rVV10."}, {"quantity": "reaction energy with all the products on the surface, from the reactants apart", "eV": {"r²SCAN+rVV10": -2.18, "optB88-vdW": -1.61, "rev-vdW-DF2": -1.73, "RPBE": 0.73}, "agreement": "The slab's 3 methods with dispersion agree on the sign, and span 0.57 eV, or 26% of r²SCAN+rVV10's value. RPBE, without dispersion, has the opposite sign to r²SCAN+rVV10."}], "states": [{"state": "the saddle", "is": "a saddle", "energy_eV": -1.18, "lengths_Å": {"Si65–N88": 2.18, "N88–W50": 3.11}, "imaginary_wavenumber_per_cm": 80, "bonded_neighbours_Å": {"W50": "10 W at 2.66 to 3.21", "Si65": "C70 1.90, C66 1.91, C77 2.00, N88 2.18, W52 2.74", "N88": "C89 1.45, C87 1.45, W49 2.17, Si65 2.18"}, "bader_charges_e": {"W50": -0.01, "Si65": 2.15, "N88": -1.28, "sum over the atoms from the gas": -0.75}, "work_function_eV": 3.66, "dipole_e_Å": 0.89, "other_bonds_since_the_reactants": "W49–N88, W52–Si65, W52–C77, W52–H85, W53–H72 and W61–H92 formed"}, {"state": "the path's end", "is": "a minimum", "energy_eV": -2.18, "lengths_Å": {"Si65–N88": 3.21, "N88–W50": 2.11}, "bonded_neighbours_Å": {"W50": "N88 2.11, 10 W at 2.69 to 3.20", "Si65": "C66 1.91, C70 1.92, C77 1.95, W49 2.68, W52 2.68, W53 2.90", "N88": "C89 1.47, C87 1.48, W50 2.11, W49 2.36"}, "bader_charges_e": {"W50": 0.31, "Si65": 1.81, "N88": -1.18, "sum over the atoms from the gas": -0.98}, "work_function_eV": 3.67, "dipole_e_Å": 0.88, "other_bonds_since_the_reactants": "W49–Si65, W49–N88, W52–Si65, W52–C77, W52–H85, W53–Si65, W53–H72 and W54–H95 formed"}], "notes_on_the_results": {"doubts": ["Another proposed path, which might be lower, came to nothing in DFT. It reacted in another way first.", "In the saddle the molecule comes within 2.5 Å of its periodic image, so the values are those of a crowded layer."]}}], "rates": {"about": "Rates are by transition-state theory, from each named method's energies on r²SCAN+rVV10's structures, with a value for each temperature. The spread is the range of the methods' logarithms. rev-vdW-DF2 and optB88-vdW are close kin, so their agreement shows little. Gases are ideal, with their translation, rigid rotation, symmetry number and spin. Calculated vibrations are r²SCAN+rVV10's harmonic ones, of the whole molecule and of the surface's light atoms that it engages. A small imaginary one counts as real, and any under 50 cm⁻¹ is raised to that. Estimated vibrations come from a rule of ours, which turns a gas's rigid motions into soft vibrations and is fitted to calculated ones, so their prefactors are only typical ones. On 919 calculated states, most of them outside that fit, it misses the free energy's thermal part by 12% on average (about 13-fold in a rate at 280 °C), and by far more with bulky ligands, so it's shifted to match a like calculated state where there is one. Every site is taken to cover 0.2 nm², to match the calculated one, to ignore its neighbours and to trap each molecule that strikes it while it's empty. Desorption follows from that by detailed balance. “At once” marks a constant over kT/h, about 10¹³ s⁻¹, where this theory fails and no spread is given. A reaction's rate is how fast an unreacted site is converted for good, if that were its only reaction. A product can fall back until its by-product leaves, or until a further step uses it up, which is assumed to take a second. Only the time that a site spends unreacted is counted, so a rate can exceed that step's. An H atom that splits off an arriving molecule on a metal is assumed not to return. The rate includes the wait for a molecule, so it can't exceed the collisions, and methods that all reach that limit may still differ on the barrier. Tunnelling, other conformers and a weakly bound molecule's free gliding are left out, so the spread isn't the whole error. These are single steps on an ideal face, and not rates of growth.", "celsius": [150, 250, 350, 450], "gas_pressure_Pa": 10, "log10_collisions_with_a_site_per_second": [4.3, 4.3, 4.2, 4.2], "the_whole_molecule": {"vibrations": "calculated", "entropy_of_adsorption_J_per_mol_K_at_250_C_and_1_bar": -235, "desorption": {"log10_prefactor_per_second_at_250_C": 20.3, "arrhenius_activation_energy_eV_at_250_C": {"r²SCAN+rVV10": 1.71, "rev-vdW-DF2": 1.39, "optB88-vdW": 1.47}, "log10_rate_constant_per_second": {"r²SCAN+rVV10": [-0.1, 3.9, 6.5, 8.4], "rev-vdW-DF2": [3.7, 6.9, 9.1, 10.6], "optB88-vdW": [2.8, 6.2, 8.4, 10.0], "spread": [3.8, 3.0, 2.6, 2.2]}}, "log10_share_of_sites_taken_if_it_did_not_react": {"r²SCAN+rVV10": [0.0, -0.1, -2.3, -4.2], "rev-vdW-DF2": [-0.1, -2.7, -4.8, -6.4], "optB88-vdW": [0.0, -1.9, -4.2, -5.8], "spread": [0.1, 2.6, 2.5, 2.2]}}, "reactions": [{"equation": "SiMe₂(nBu)(NMe₂) → C₈H₂₀NSi* + H*, by C–H scission", "vibrations": "calculated", "over_its_transition_state_from_the_bound_molecule": {"log10_prefactor_per_second_at_250_C": 12.2, "arrhenius_activation_energy_eV_at_250_C": {"r²SCAN+rVV10": 0.18, "rev-vdW-DF2": 0.2, "optB88-vdW": 0.3}, "log10_rate_constant_per_second": {"r²SCAN+rVV10": [10.1, 10.5, 10.8, 11.0], "rev-vdW-DF2": [9.9, 10.3, 10.6, 10.9], "optB88-vdW": [8.7, 9.4, 9.8, 10.2], "spread": [1.4, 1.1, 1.0, 0.8]}}, "log10_reverse_rate_constant_per_second": {"r²SCAN+rVV10": [-4.6, -1.2, 1.2, 2.9], "rev-vdW-DF2": [-2.9, 0.2, 2.3, 3.9], "optB88-vdW": [-2.2, 0.8, 2.8, 4.3], "spread": [2.4, 2.0, 1.6, 1.4]}, "log10_chance_that_a_colliding_molecule_reacts_before_it_leaves": {"r²SCAN+rVV10": [0.0, 0.0, 0.0, 0.0], "rev-vdW-DF2": [0.0, 0.0, 0.0, -0.2], "optB88-vdW": [0.0, 0.0, 0.0, -0.2], "spread": [0.0, 0.0, 0.0, 0.2]}, "log10_rate_per_site_per_second_if_it_were_the_only_reaction": {"r²SCAN+rVV10": [4.3, 4.3, 4.2, 4.2], "rev-vdW-DF2": [4.3, 4.3, 4.2, 4.0], "optB88-vdW": [4.3, 4.3, 4.2, 4.0], "spread": [0.0, 0.0, 0.0, 0.2]}}, {"equation": "SiMe₂(nBu)(NMe₂) → SiMe₂(nBu)* + NMe₂*", "note": "By r²SCAN+rVV10 at 250 °C its product mostly falls back, so its rate rests on the assumed further step, and would be higher if that is quicker, as when its parts move apart on the metal or one of them desorbs.", "vibrations": "calculated and estimated", "over_its_transition_state_from_the_bound_molecule": {"log10_prefactor_per_second_at_250_C": 12.0, "log10_rate_constant_per_second": {"r²SCAN+rVV10": [6.7, 7.7, 8.4, 8.9], "rev-vdW-DF2": [5.8, 7.0, 7.8, 8.4], "optB88-vdW": [3.2, 4.9, 6.1, 6.9], "spread": [3.5, 2.8, 2.3, 2.0]}}, "log10_rate_per_site_per_second_if_it_were_the_only_reaction": {"r²SCAN+rVV10": [4.3, 3.7, 0.9, -1.6], "rev-vdW-DF2": [3.6, 0.1, -2.7, -4.7], "optB88-vdW": [1.4, -1.0, -3.6, -5.5], "spread": [2.9, 4.7, 4.5, 3.9]}}]}, "notes_on_the_results": {"doubts": ["The bound molecule comes within 2.4 Å of its periodic image, so its energy includes that contact."]}, "run_times": ["placing of the adsorbate's starts, by geometry alone: 6 s on 4 vCPUs (Intel Xeon).", "relaxations with a learned potential, and not DFT, 2 runs (95 atoms): 1 to 40 s each on one shared H100.", "anneals by molecular dynamics, and relaxations with a learned potential, and not DFT, 3 runs (95 atoms): 33 to 90 s each on one shared H100.", "search for poses with the learned potential PET-MAD-S 1.6.0 and D3 (95 atoms): 987 s on 16 vCPUs (Intel Xeon).", "r²SCAN+rVV10 relaxation, with the learned potential PET-MAD choosing the steps, 9 runs (64 to 95 atoms): 95 to 3,255 s each on 16 vCPUs (AMD EPYC, Intel Xeon).", "r²SCAN+rVV10 single point, with a search for lower electronic states, 10 runs (64 to 95 atoms): 592 to 2,235 s each on 16 vCPUs (AMD EPYC, Intel Xeon).", "r²SCAN+rVV10 relaxation of a molecule in the DFT code, with the learned potential PET-MAD choosing the steps (31 atoms): 83 s on 16 vCPUs (Intel Xeon).", "r²SCAN+rVV10 single point of a molecule in the DFT code, with a search for lower electronic states (31 atoms): 40 s on 16 vCPUs (AMD EPYC).", "search for the step's paths with the learned potential PET-MAD and D3(BJ), 2 runs (95 atoms): 1,214 to 2,689 s each on 32 vCPUs (Intel Xeon).", "r²SCAN+rVV10 search for saddles and their ends in the DFT code, with the learned potential PET-MAD choosing the steps, 2 runs (95 atoms): 3,572 to 9,973 s each on 32 vCPUs (AMD EPYC, Intel Xeon).", "rev-vdW-DF2 single point, with a search for lower electronic states, 3 runs (64 to 95 atoms): 276 to 1,503 s each on 16 vCPUs (AMD EPYC, Intel Xeon).", "optB88-vdW single point, with a search for lower electronic states, 3 runs (64 to 95 atoms): 333 to 978 s each on 16 vCPUs (AMD EPYC, Intel Xeon).", "RPBE single point, with a search for lower electronic states, 3 runs (64 to 95 atoms): 356 to 1,114 s each on 16 vCPUs (AMD EPYC, Intel Xeon).", "rev-vdW-DF2 single point of a molecule in the DFT code, with a search for lower electronic states (31 atoms): 26 s on 16 vCPUs (AMD EPYC).", "optB88-vdW single point of a molecule in the DFT code, with a search for lower electronic states (31 atoms): 25 s on 16 vCPUs (AMD EPYC).", "RPBE single point of a molecule in the DFT code, with a search for lower electronic states (31 atoms): 29 s on 16 vCPUs (Intel Xeon).", "rev-vdW-DF2 single points on 3 structures in the DFT code, with a search for lower electronic states, 2 runs (95 atoms): 1,009 to 2,483 s each on 16 vCPUs (AMD EPYC, Intel Xeon).", "optB88-vdW single points on 3 structures in the DFT code, with a search for lower electronic states, 2 runs (95 atoms): 1,686 to 5,391 s each on 16 vCPUs (AMD EPYC, Intel Xeon).", "RPBE single points on 3 structures in the DFT code, with a search for lower electronic states, 2 runs (95 atoms): 2,620 to 4,291 s each on 16 vCPUs (Intel Xeon).", "r²SCAN+rVV10 force constants by finite differences in the DFT code, 30 runs (31 to 95 atoms): 939 to 5,744 s each on 16 vCPUs (AMD EPYC, Intel Xeon)."]}